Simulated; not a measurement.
{"formula": "Co3MnSe4", "space_group": "P-43m", "property": "band gap and magnetic moments under pressure", "method": {"name": "r²SCAN, from cells of slightly less and more volume with the shape and atoms relaxed, at 0 K", "program": "dft", "known_error": "In our tests of r²SCAN on nine mostly stiff crystals without moments, the gap's dE/d ln V was on average 1.0 eV from the measured one and its dE/dP 7 meV per GPa, though a soft crystal's error per GPa can be many times that, and those tests say nothing of a magnet's slopes."}, "notes": ["The remaining notes are on the crystal's structure and ground state.", "r²SCAN's large moments can open a gap in a chalcogenide or pnictide of Fe, Co or Ni that is really a metal, as FeSe is, though a real gap may also be over twice as wide.", "r²SCAN can choose the wrong magnetic order, or give one to a crystal that really has none."], "caution": "The crystal's structure or ground state is in some doubt; see the notes after the results.", "values": {"gap_slope_with_pressure_meV_per_GPa": -55.7, "gap_slope_with_log_volume_eV": 1.79, "least_direct_gap_slope_with_log_volume_eV": 2.89, "log_moment_slope_with_log_volume": 0.41, "hydrostatic_bulk_modulus_GPa": 32.2}, "structure": {"cell": {"a": 5.556}, "sites": [["Co", "3c", 0, 0.5, 0.5], ["Mn", "1b", 0.5, 0.5, 0.5], ["Se", "4e", 0.244, 0.244, 0.244]], "relaxed_in": "r²SCAN", "starting_structure": "a calculated one from the Alexandria database"}, "ground_state": {"method": "r²SCAN", "program": "dft", "energy_above_hull_meV_per_atom": 66, "band_gap_eV": 0.26, "magnetic_order": "antiferromagnetic"}, "notes_on_the_results": {"notes": ["With 1% less and more volume (steps of 0.01 in ln V), and the shape and atoms relaxed, in the same magnetic order, the pressure changes by +0.33 and −0.31 GPa, which is a bulk modulus of 32.2 GPa.", "The r²SCAN gap changes by −18 meV when squeezed and by +18 meV when stretched, so dE/d ln V is 1.79 eV and dE/dP is −55.7 meV per GPa.", "The least direct gap changes by −29 meV when squeezed and by +29 meV when stretched, so its dE/d ln V is 2.89 eV and its dE/dP is −89.7 meV per GPa.", "The integral of the spin density's size, which is 1.44 μB per atom, changes by −0.42% when squeezed and by +0.40% when stretched, so d ln m/d ln V is 0.41.", "The remaining notes are on the crystal's structure and ground state.", "In its magnetic order, a distortion strains the crystal by up to 1.8% and shifts atoms by up to 0.06 Å, which is averaged out in the structure that is given."]}, "run_times": {"this_property": ["r²SCAN relaxation in a fixed cell, 7 runs (16 atoms, 120 k-points, spin-polarised): from 37 s (1 step) to 91 s (5 steps) on 16 vCPUs (AMD EPYC), summing to 7.1 min.", "r²SCAN single point with band energies, 3 runs (16 atoms, 120 k-points, spin-polarised): from 74 s to 84 s (both of those: bands at 145 k-points) on 16 vCPUs (AMD EPYC), summing to 4.0 min.", "Together these used 3.0 vCPU-hours."]}}